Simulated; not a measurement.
{"formula": "Mo3Sb7", "space_group": "Im-3m", "property": "orbital make-up of the electronic states", "method": {"name": "r²SCAN, with Löwdin's projections of the states", "program": "our DFT code", "known_error": "In our tests on 61 crystals, our DFT code and VASP agreed within 0.05 eV on a centre and 1 point on a share nine times in ten, but another choice of orbitals often changes a share by 10 to 60% of itself, and typically moves a centre by 0.1 eV, or by 0.3 for an early metal's d and 0.7 for a metal's p."}, "notes": ["Our DFT code projects the states on free atoms' orbitals, made orthogonal by Löwdin's method, and our own script averages over energy, so counts and shares are approximate.", "A shell's centre is the mean energy of the middle 80% of its filled states, over all its element's atoms, and its marks are the means around their 10% and 90% points. Its count includes its share of the bonds, so a formally empty shell has one too.", "Energies are from the Fermi level, and states are counted down to −17 eV. A shell may have gaps between its marks, so its centre is a mean and needn't be a level. Weight in a distant band can pull a mark far out, and the centre too.", "Densities of states are of both spins, and are converged to about 5%, except beside narrow peaks and in dips. Those at the Fermi level are averaged over about 0.1 eV, so beside a steep edge they take in its tail.", "The rest of the states lies in shells that aren't named, such as most elements' outer s, or in no orbital, as between the atoms. Most metals' empty p shells aren't projected on, so their neighbours' counts and shares take in part of that weight.", "These states are calculated without spin–orbit coupling, which would split Sb 5p."], "structure": {"cell": {"a": 9.62}, "sites": [["Mo", "12e", 0.342, 0, 0], ["Sb", "12d", 0.25, 0, 0.5], ["Sb", "16f", 0.1607, 0.1607, 0.1607]], "relaxed_in": "r²SCAN", "starting_structure": "a calculated one from the Materials Project"}, "values": {"filled_shells": {"Mo 4d": {"electrons_per_atom": 5.6, "centre_eV": -1.77, "lower_mark_eV": -5.6, "upper_mark_eV": -0.2}, "Sb 5s": {"electrons_per_atom": 1.6, "centre_eV": -9.09, "lower_mark_eV": -11.3, "upper_mark_eV": -4.3}, "Sb 5p": {"electrons_per_atom": 3.2, "centre_eV": -2.9, "lower_mark_eV": -6.9, "upper_mark_eV": -0.5}}, "states_at_the_fermi_level_per_eV_per_atom": 0.9, "mean_states_per_eV_per_atom_in_ranges_from_the_fermi_level": {"−1.5 to 0 eV": 1.09, "−0.3 to 0 eV": 1.29, "0 to 0.3 eV": 0.58, "0 to 1.5 eV": 0.14}, "shares_at_the_fermi_level_percent": {"Mo 4d": 51, "Sb 5p": 43, "Sb 5s": 2, "the rest": 4}, "states_at_the_fermi_level_per_eV_per_atom_of_its_element": {"Mo 4d": 1.54, "Sb 5s": 0.022, "Sb 5p": 0.56}}, "ground_state": {"method": "r²SCAN", "program": "our DFT code", "energy_above_hull_meV_per_atom": 1, "magnetic_order": "none"}, "notes_on_the_results": {"notes": ["Within 1.5 eV of the Fermi level the density of states, per eV and atom and averaged over about 0.1 eV, is highest (1.39) at −0.20 eV. It stays above half of that from −0.53 to +0.08 eV. Unaveraged, it is under 0.002, as in a gap or a very light band, from about +0.53 to +1.38 eV."]}, "run_times": {"this_property": ["Our DFT code, r²SCAN single point with density of states (20 atoms, 5×5×5 k-mesh, 10×10×10 k-mesh for the density of states): 30 s on 16 vCPUs (AMD EPYC)."]}}